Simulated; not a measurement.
{"formula": "CaP2O6", "space_group": "Cc", "property": "effective masses", "method": {"name": "r²SCAN without spin–orbit coupling or phonons, as the bare bands' conductivity masses, averaged over each edge's carriers at 300 K", "program": "The DFT code and BoltzTraP2 26.3.1", "known_error": "We have no test on bands as narrow as its holes', whose masses depend strongly on the functional, and whose real carriers often hop as small polarons, while in our tests the electrons' masses of 12 semiconductors were 8% off HSE06's."}, "notes": ["A carrier's mass is the harmonic mean over directions.", "The distance to the next band is the least at one k-point, among the states within 0.1 eV of the edge.", "A density-of-states mass gives the effective density of states at 300 K, and can lie under the conductivity mass where a band isn't parabolic.", "Values are capped at 50 mₑ. A heavier mass is only rough, and the interpolation's noise can make it far too light.", "Coordinates of k are in the reciprocal axes of the conventional cell.", "The remaining notes are on the crystal's structure and ground state.", "A real form can lie above another if it is made at high pressure or temperature. DFT can also misrank two forms, as r²SCAN puts rutile above anatase, and hcp Co above bcc.", "The gap in r²SCAN is typically 20 to 30% too narrow, by our tests."], "structure": {"cell": {"a": 13.694, "b": 20.015, "c": 6.757, "beta": 94.62}, "sites": [["Ca", "4a", 0, 0.0526, 0], ["Ca", "4a", -0.0005, 0.432, 0.508], ["Ca", "4a", 0.2429, 0.3096, 0.5157], ["Ca", "4a", 0.2569, 0.1919, 0.9923], ["P", "4a", 0.0733, 0.2939, 0.1738], ["P", "4a", 0.0854, 0.1681, 0.6642], ["P", "4a", 0.1696, 0.0703, 0.3736], ["P", "4a", 0.1854, 0.4452, 0.8353], ["P", "4a", 0.3173, 0.445, 0.1964], ["P", "4a", 0.3497, 0.0674, 0.6288], ["P", "4a", 0.4196, 0.1774, 0.3646], ["P", "4a", 0.4368, 0.3131, 0.8367], ["O", "4a", 0.0163, 0.2299, 0.2362], ["O", "4a", 0.0295, 0.3059, 0.951], ["O", "4a", 0.0558, 0.3516, 0.3047], ["O", "4a", 0.0768, 0.146, 0.873], ["O", "4a", 0.1029, 0.0159, 0.2922], ["O", "4a", 0.109, 0.4895, 0.9065], ["O", "4a", 0.1126, 0.1048, 0.5414], ["O", "4a", 0.1565, 0.2236, 0.6451], ["O", "4a", 0.1522, 0.3902, 0.6963], ["O", "4a", 0.1785, 0.2745, 0.1696], ["O", "4a", 0.2069, 0.1196, 0.2351], ["O", "4a", 0.2505, 0.4124, 0.0183], ["O", "4a", 0.2586, 0.0347, 0.502], ["O", "4a", 0.2658, 0.4856, 0.7288], ["O", "4a", 0.3183, 0.1124, 0.7867], ["O", "4a", 0.3172, 0.4007, 0.3732], ["O", "4a", 0.3396, 0.2787, 0.8297], ["O", "4a", 0.3515, 0.2301, 0.4209], ["O", "4a", 0.4037, 0.1073, 0.4674], ["O", "4a", 0.4174, 0.0121, 0.6981], ["O", "4a", 0.4175, 0.4629, 0.1406], ["O", "4a", 0.4217, 0.1623, 0.1483], ["O", "4a", 0.4393, 0.3802, 0.745], ["O", "4a", 0.4789, 0.3134, 0.0656]], "relaxed_in": "r²SCAN", "starting_structure": "a measured one from the Crystallography Open Database"}, "values": {"electron_mass_mₑ": 0.53, "electron_masses_by_direction_mₑ": {"at 22° from [101]": 0.48, "across that direction": 0.56}, "electron_density_of_states_mass_mₑ": 0.52, "effective_density_of_conduction_states_at_300_K_per_cm3": 9.5e+18, "conduction_bottom_at": "Γ", "distance_to_the_next_conduction_band_eV": 1.01, "hole_mass_mₑ": "over 50", "hole_masses_by_direction_mₑ": {"at 3° from [10−1]": 36, "along b": 50, "at 23° from the normal to the ab plane": "over 50"}, "hole_density_of_states_mass_mₑ": 13, "effective_density_of_valence_states_at_300_K_per_cm3": 1.2e+21, "valence_top_at": "zone-boundary point k = (0, 1, 0)", "distance_to_the_next_valence_band_eV": 0.0}, "ground_state": {"method": "r²SCAN", "program": "dft", "energy_above_hull_meV_per_atom": 18, "magnetic_order": "none"}, "notes_on_the_results": {"notes": ["Holes, whose edge lies at the zone-boundary point k = (0, 1, 0): 36.2 mₑ at 3° from [10−1], 49.6 along b and 170 at 23° from the normal to the ab plane, with a harmonic mean of 56. Their density-of-states mass, with all bands and valleys, is 13.5 mₑ. At the edge's own wavevector, the next band lies 0.07 eV lower. Among the states within 0.1 eV of the edge, that vertical distance falls to zero.", "The remaining notes are on the crystal's structure and ground state.", "The crystal lies 18 meV per atom above another structure of this formula, a measured one (COD 4000621) in space group Cc too but with its atoms arranged differently."]}, "run_times": {"this_property": ["r²SCAN single point with band energies, 6 runs (72 atoms, 12 k-points): from 27 s (bands at 5 k-points) to 9.4 min (bands at 320 k-points) on 16 vCPUs, summing to 27 min.", "BoltzTraP2, band interpolation and Boltzmann transport (72 atoms, 17 bands, 302 irreducible k-points): 14 s on 4 vCPUs (AMD EPYC).", "Together these used 7.3 vCPU-hours."]}}